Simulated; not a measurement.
{"formula": "Ba2GaUO6", "space_group": "Fm-3m", "property": "altermagnetism and spin splitting", "method": {"name": "r²SCAN+U (U = 1 eV on uranium)", "program": "dft", "known_error": "Its classing of a given order agreed with a second analysis for all 137 antiferromagnets in our tests, so it is as sure as the calculated order and structure."}, "notes": ["These values belong to the calculated collinear order, which may well not be the real one, and another order would have others.", "In the calculated order, spins are opposed in half of the U–U pairs at 5.89 Å and in all at 8.33 Å. The real crystal's pattern can be another.", "The values leave out spin–orbit coupling.", "The remaining notes are on the crystal's structure and ground state.", "The moments on uranium are the spins alone, without the orbital moment, which opposes the spin and is usually as large or larger. The real moments on uranium, and their order, may be quite different, or they may vanish.", "In our tests on UO₂, CeO₂ and CeF₃, the gap in r²SCAN+U was about 1 to 3 eV too narrow (against the measured gaps in Chen and Kaltsoyannis, J. Phys. Chem. C 126, 11426, 2022; Lukens et al., Chemical Science, 2023; and Itoh et al., Journal of Luminescence, 2009).", "With spin–orbit coupling a gap in r²SCAN+U is usually too narrow, so it needn't be nearer the real one than the gap without.", "r²SCAN+U can choose the wrong magnetic order, or give one to a crystal that really has none."], "values": {"is_altermagnet": false, "largest_spin_moment_within_a_sphere_μB": 0.89}, "structure": {"cell": {"a": 8.33}, "sites": [["Ba", "8c", 0.25, 0.25, 0.25], ["Ga", "4a", 0, 0, 0], ["U", "4b", 0.5, 0.5, 0.5], ["O", "24e", 0.2421, 0, 0]], "relaxed_in": "r²SCAN+U (U = 1 eV on uranium)", "starting_structure": "a calculated one from the Alexandria database"}, "ground_state": {"method": "r²SCAN+U", "program": "dft", "energy_above_hull_meV_per_atom": 0, "magnetic_order": "antiferromagnetic"}, "notes_on_the_results": {"notes": ["It isn't an altermagnet, since a translation takes one spin's atoms to the other's, which makes the two spins' bands the same at every k-point. None of the orders that were searched is one."]}}